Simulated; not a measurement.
{"formula": "MgGeO3", "space_group": "Pbca", "property": "orbital make-up of the electronic states", "method": {"name": "r²SCAN, with Löwdin's projections of the states", "program": "our DFT code", "known_error": "In our tests on 61 crystals, our DFT code and VASP agreed within 0.05 eV on a centre and 1 point on a share nine times in ten, but another choice of orbitals often changes a share by 10 to 60% of itself, and typically moves a centre by 0.1 eV, or by 0.3 for an early metal's d and 0.7 for a metal's p."}, "notes": ["Our DFT code projects the states on free atoms' orbitals, made orthogonal by Löwdin's method, and our own script averages over energy, so counts and shares are approximate.", "A shell's centre is the mean energy of the middle 80% of its filled states, over all its element's atoms, and its marks are the means around their 10% and 90% points. Its count includes its share of the bonds, so a formally empty shell has one too.", "What a shell has below the lowest energy that is counted, as in the 2s bands of N, O and F, is left out, so its count can be short.", "Energies are from the valence-band top, and states are counted down to −12 eV, or −17 for Ge 4s. A shell may have gaps between its marks, so its centre is a mean and needn't be a level. Weight in a distant band can pull a mark far out, and the centre too.", "The shares of the highest filled and the lowest empty state are means over any states that are degenerate with them. Those within 0.3 eV can differ, since a flatter band nearby can outweigh that state.", "The remaining notes are on the crystal's structure and ground state.", "A real form can lie above another if it is made at high pressure or temperature. DFT can also misrank two forms, as r²SCAN puts rutile above anatase, and hcp Co above bcc.", "The gap in r²SCAN is typically 20 to 30% too narrow, by our tests."], "caution": "Some of these results are doubtful; see the notes after them.", "structure": {"cell": {"a": 5.344, "b": 18.852, "c": 8.947}, "sites": [["Mg", "8c", 0.1506, 0.1233, 0.1569], ["Mg", "8c", 0.1583, 0.1222, 0.5115], ["Ge", "8c", 0.0406, 0.7293, 0.6547], ["Ge", "8c", 0.1939, 0.0278, 0.8398], ["O", "8c", 0.0195, 0.6791, 0.1596], ["O", "8c", 0.0335, 0.6871, 0.4853], ["O", "8c", 0.1283, 0.5557, 0.678], ["O", "8c", 0.1616, 0.1931, 0.7085], ["O", "8c", 0.1696, 0.5696, 0.988], ["O", "8c", 0.184, 0.5647, 0.3379]], "relaxed_in": "r²SCAN", "starting_structure": "a calculated one from the Materials Project"}, "values": {"filled_shells": {"Ge 4s": {"electrons_per_atom": 0.5, "centre_eV": -7.16, "lower_mark_eV": -8.2, "upper_mark_eV": -4.9}, "Ge 4p": {"electrons_per_atom": 1.0, "centre_eV": -4.02, "lower_mark_eV": -5.8, "upper_mark_eV": -2.0}, "O 2p": {"electrons_per_atom": 5.2, "centre_eV": -2.31, "lower_mark_eV": -5.5, "upper_mark_eV": -0.5}}, "shares_within_0.3_eV_of_the_valence_band_top_percent": {"O 2p": 97, "Ge 4p": 1, "the rest": 2}, "shares_within_0.3_eV_of_the_conduction_band_bottom_percent": {"Ge 4s": 31, "O 2p": 14, "Ge 4p": 2, "the rest": 53}, "shares_of_the_highest_filled_state_percent": {"O 2p": 97, "Ge 4p": 1, "the rest": 1}, "shares_of_the_lowest_empty_state_percent": {"Ge 4s": 31, "O 2p": 11, "Ge 4p": 1, "the rest": 57}}, "ground_state": {"method": "r²SCAN", "program": "our DFT code", "energy_above_hull_meV_per_atom": 6, "magnetic_order": "none"}, "notes_on_the_results": {"notes": ["The rest of the states lies in shells that aren't named, such as most elements' outer s, or in no orbital, as between the atoms. At the conduction-band bottom it is so large that the named shells are a poor description. Most metals' empty p shells aren't projected on, so their neighbours' counts and shares take in part of that weight.", "The remaining notes are on the crystal's structure and ground state.", "The crystal lies 6 meV per atom above another structure of this formula, a measured one (COD 9000963) in space group C2/c."]}, "run_times": {"this_property": ["Our DFT code, r²SCAN single point with density of states (80 atoms, 45 k-points, 231-point k-mesh for the density of states): 4.2 min on 16 vCPUs (AMD EPYC)."]}}